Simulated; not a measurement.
{"formula": "Sc3IrGa3", "space_group": "C2/m", "property": "electric field gradients and quadrupole couplings", "method": {"name": "r²SCAN", "program": "dft", "known_error": "These runs use's own PAW data, which differ from the ground state's."}, "notes": ["The gradients are for atoms at rest. Vzz is the tensor's principal value of largest size. A coupling is the size of eQVzz/h, for the isotope's tabulated quadrupole moment Q (Stone, IAEA, INDC(NDS)-0833, 2021). A site's number counts its element's sites in the structure's order.", "Spin–orbit coupling is left out, which can move the gradients at and beside Ir. In our tests it moved some heavy elements' by next to nothing, and Bi's in Bi₂Se₃ by over half."], "caution": "Some of these results are doubtful; see the notes after them.", "structure": {"cell": {"a": 10.139, "b": 4.003, "c": 13.669, "beta": 108.01}, "sites": [["Sc", "4i", 0.0243, 0, 0.3784], ["Sc", "4i", 0.1073, 0, 0.9243], ["Sc", "4i", 0.2328, 0, 0.2356], ["Ir", "4i", 0.2619, 0, 0.6207], ["Ga", "4i", 0.3623, 0, 0.4659], ["Ga", "4i", 0.389, 0, 0.9257], ["Ga", "4i", 0.4833, 0, 0.7744]], "relaxed_in": "r²SCAN", "starting_structure": "a calculated one from the Alexandria database"}, "values": {"sites": {"Sc1": {"Vzz_1e21_V_per_m2": -3.22, "asymmetry": 0.34, "isotope": "45Sc", "quadrupole_coupling_size_MHz": 17.1, "highest_NQR_line_MHz": 3.63}, "Sc2": {"Vzz_1e21_V_per_m2": -0.99, "asymmetry": 0.37, "isotope": "45Sc", "quadrupole_coupling_size_MHz": 5.29, "highest_NQR_line_MHz": 1.12}, "Sc3": {"Vzz_1e21_V_per_m2": -0.86, "asymmetry": 0.93, "isotope": "45Sc", "quadrupole_coupling_size_MHz": 4.57, "highest_NQR_line_MHz": 0.888}, "Ir": {"Vzz_1e21_V_per_m2": -19.9, "asymmetry": 0.52, "Vzz_axis": "at 57° to its shortest bond (to Ga)", "isotope": "191Ir", "quadrupole_coupling_size_MHz": 392, "highest_NQR_line_MHz": 204}, "Ga1": {"Vzz_1e21_V_per_m2": 6.1, "asymmetry": 0.99, "isotope": "69Ga", "quadrupole_coupling_size_MHz": 25.2, "highest_NQR_line_MHz": 14.5}, "Ga2": {"Vzz_1e21_V_per_m2": 3.04, "asymmetry": 0.53, "isotope": "69Ga", "quadrupole_coupling_size_MHz": 12.6, "highest_NQR_line_MHz": 6.59}, "Ga3": {"Vzz_1e21_V_per_m2": -4.34, "asymmetry": 0.59, "isotope": "69Ga", "quadrupole_coupling_size_MHz": 17.9, "highest_NQR_line_MHz": 9.48}}}, "ground_state": {"method": "r²SCAN", "program": "dft", "energy_above_hull_meV_per_atom": 42, "magnetic_order": "none"}, "notes_on_the_results": {"notes": ["By Löwdin's projections in the DFT code, Ir's d orbitals hold 8.12 electrons, and dxy + dx²−y² − (dxz + dyz)/2 − dz² is +0.07, with z along the axis of Vzz. These counts move charge from anions to cations, so they compare only between sites with like neighbours, and to about 0.03 electron. A positive imbalance makes Vzz more positive, but uneven p orbitals, which aren't counted, often outweigh it.", "The gradient at Ir is less sure than the known error says.", "At Sc1, Sc2, Sc3, Ga1, Ga2 and Ga3, a coarser mesh of k-points may change the gradient by up to a quarter, or by 0.04 × 10²¹ V/m² where it is small.", "Where the asymmetry is near 1, Vzz's sign and axis say little."]}, "run_times": {"this_property": ["r²SCAN single point with electric field gradients (14 atoms, 800 k-points): 88 s on 16 vCPUs (Intel Xeon).", "r²SCAN single point with electric field gradients on a coarser k-mesh as a check (14 atoms, 400 k-points): 2.3 min on 4 vCPUs (Intel Xeon).", "r²SCAN single point (14 atoms, 400 k-points): 16 s on 16 vCPUs (AMD EPYC).", "Together these used 37 vCPU-minutes."]}}